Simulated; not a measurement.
{"formula": "GdHg3", "space_group": "P6_3/mmc", "property": "Bader charges", "method": {"name": "r²SCAN, with Bader's analysis of the density", "program": "our DFT code", "known_error": "In our tests on over 100 crystals, our DFT code's and VASP's mean charges of an element differed by 0.01 e in the median, and by about 0.3 e at most, in perchlorates, where our DFT code's match a calculation with all the electrons."}, "notes": ["A Bader charge is not an oxidation state: in a salt it's usually smaller, and in an alloy it also counts how the atoms share the space.", "Our own script averages the atoms' charges, and gives any maximum of the density on a bond between two like atoms of a non-metal or metalloid to those atoms.", "Electrons between the atoms, as in an electride, count as an atom's unless the density has a maximum there.", "The values leave out spin–orbit coupling.", "The remaining notes are on the crystal's structure and ground state.", "r²SCAN can choose the wrong magnetic order in a metal."], "caution": "The crystal's structure or ground state is in some doubt; see the notes after the results.", "values": {"mean_charges_e": {"Gd": 1.59, "Hg": -0.53}, "mean_basin_volumes_Å3": {"Gd": 18.4, "Hg": 25.7}}, "structure": {"cell": {"a": 6.653, "c": 4.973}, "sites": [["Gd", "2c", "1/3", "2/3", 0.25], ["Hg", "6h", 0.8355, 0.671, 0.25]], "relaxed_in": "r²SCAN", "starting_structure": "a calculated one from the Materials Project"}, "ground_state": {"method": "r²SCAN", "program": "our DFT code", "energy_above_hull_meV_per_atom": 0, "magnetic_order": "antiferromagnetic"}, "notes_on_the_results": {"notes": ["The remaining notes are on the crystal's structure and ground state.", "Learned potentials relaxed some other structures of this formula and put them higher, and DFT didn't calculate them, so one may still be lower."]}, "run_times": {"this_property": ["Our DFT code, r²SCAN single point with Bader charges (8 atoms, 640 k-points, spin-polarised): 2.3 min on 4 vCPUs (AMD EPYC)."]}}